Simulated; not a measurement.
{"what": "the O 1s, Ti 2p and N 1s XPS lines at a defect", "defect": "O in place of N", "place": "4.3 Å inside the electrode from interface 1", "stack": "amorphous ZrO₂ between TiN(001) electrodes with 5.2 more O per nm²", "series": ["XPS lines: O in place of N, in a stack of amorphous ZrO₂ between TiN(001) electrodes with 5.2 more O per nm², by its depth"], "model": "The clean cell has 298 atoms and an area of 116 Å², with sides of 10.8 and 10.8 Å. It repeats the electrode and the oxide with no vacuum, so it's a shorted capacitor with two interfaces, whose outer planes of metal are 19.7 Å apart. The electrode is 5 atomic planes of rock-salt TiN(001). It has r²SCAN's lattice. The oxide has 6 O atoms beyond its formula for each interface. So thin a glass lies partly in layers along the electrodes. The learned potential PET-MAD melted the oxide and cooled it over 19 ps to its bulk's density, with springs that kept the electrode whole and the layers from mixing. r²SCAN took the lowest of 3 such stacks, tried 28 local disturbances on it (none of the last round lowered it by over 0.06 eV), and relaxed its atoms and period. It is one model, and a real interface has many structures. A barrier comes from a straight line through the oxide's inner potentials, extended towards the metal, though in a glass they can bend. ", "method": "XPS binding energies by ΔSCF in VASP 6.6.1, with plane waves to 420 eV and PAW potentials, in the meta-GGA r²SCAN, the meta-GGA LAK and the GGA PBEsol, each self-consistent. A binding energy is the total energy with one core electron taken from one atom, less the ground state's, with the atoms held. The valence electrons relax about the hole. The hole is spherical and has no spin, and the other core electrons are frozen, so there are no multiplets, spin–orbit splittings, satellites or widths. The structures were relaxed beforehand in our DFT code's r²SCAN. The runs have the one k-point (¼, ¼, 0), 0.2 eV of Gaussian smearing and no spin. The electron goes to the Fermi level, so the cell stays neutral. The hole's periodic images are removed by this study's own model of a Gaussian charge between grounded plates, with the oxide's calculated optical permittivity. The metal's electrons screen the hole, partly on its own atom, whose gain is counted in the bands within about 1 eV of the Fermi level. Holes are made only in the metal and within about 5.5 Å of it, since in so small a cell a further one and its images can pull the oxide's conduction band down to the Fermi level. The defect has the lowest form that a search found near its site, from starts that were built by rule or proposed by learned potentials. It's named as it was built, and its bonds show what it became. Only a few of the added and near atoms have a hole. Most near ones were picked for a bond to an added atom or for the largest change of their potential in our DFT code, so they aren't typical. The Fermi level sets its charge. Its own images are removed by that model too, with the static permittivity and a charge that is fitted to the far atoms' levels. The PAW files are N, O, Ti_sv and Zr_sv. Where mixing didn't settle, a run went on by direct minimisation, and any error from FEXCP is that first try's.", "known_errors": "Against measurements, this study's HSE06 values (r²SCAN's at metals) were off on average by 0.32 eV (28.4%) in 55 shifts of atoms at interfaces or defects (with the right sign in 50 of the 51 of 0.3 eV or more), 0.33 eV (12.1%) in 16 shifts between layers (with the right sign in 16 of the 16 of 0.3 eV or more) and 0.42 eV (42% of a typical shift of 1 eV) in 38 lines counted from another element's or from a metal's Fermi level. Our marks are 25% with nine right signs in ten for each of the first two groups, and 0.5 eV for the third. By those, the first misses. Without GeO₂'s values, whose miss led us to change Ge's PAW file, the first group was 0.29 eV (26.6%) off, and the first misses. 49 more measured values have no calculated one. A measured peak's assignment to a bonding is itself often inferred, and some were measured on another shell, as Ga's and Ge's 3d. Of the shifts in the first two groups, O's 12 were 0.50 eV (32.1%) off. As a test of the frozen core, HSE06's shifts between gas molecules were set against all-electron ΔSCF in PySCF: O 1s was, on average over 15 shifts, 0.02 eV (1%) off; Ti 2p was, in one shift, 0.29 eV (7%) too large; N 1s was, on average over 5 shifts, 0.07 eV (2%) off. The oxide's binding energies include this model's interface dipole, and are probably too high: against 18 measurements, such stacks' barriers for electrons in our DFT code's HSE06 were 0.8 eV off on average (25%) with oxidised interfaces and 1.3 eV (42%) with stoichiometric ones, mostly too low. In r²SCAN, in two stacks on Ru, a 4 × 4 mesh of k-points lowered the metal's line by 0.12 to 0.13 eV, which can be most of a metal atom's shift, and six of the oxide's by up to 0.06 eV (6% of a shift of 1 eV). In four stacks, twice the area moved eight of the oxide's lines by −0.07 to +0.12 eV. It raised most those whose hole draws part of an electron into the oxide, as happens where the barrier is low. ", "conventions": "A shift is positive where the binding energy is higher, and counts from a layer's mean line in the clean stack: O 1s from that of the amorphous ZrO₂ and Ti 2p and N 1s from that of the electrode. A mean line is that of the layer's regular inner atoms, with their mean initial state and the mean screening of up to three of them. In the oxide they are those 3 to 5.5 Å from the metal, which screens them more than it would a thick film, and so unevenly that this zero is uncertain by a few tenths of an eV. A shift's initial-state part is that of the core's Kohn–Sham level in the ground state, and its final-state part is the rest, which comes from how the hole is screened. Each binding energy is calculated as a difference from the same line in a gas, and put on an absolute scale by the measured O 1s at 539.9 eV in H₂O (as given in Huang, J. Chem. Theory Comput., 20, 7990, 2024), Ti 2p₃/₂ at 465.4 eV in TiCl₄ (as given in Kahk, Faraday Discuss., 236, 364, 2022) and N 1s at 405.56 eV in NH₃ (as given in Huang, J. Chem. Theory Comput., 20, 7990, 2024). A shift uses no measured value. Bader charges are our DFT code's, in r²SCAN, without the hole. Atoms keep their numbers in the clean stack. A depth counts from the plane that divides two layers, which an interface's own atoms can lie on either side of. Added atoms follow the last. A change is an atom's binding energy with the defect, less its own in the clean stack. Places in Å count from the defect's centre, with z across the layers.", "mean_lines_of_the_clean_stack": [{"line": "Ti 2p", "layer": "electrode", "inner_atoms": 13, "of_which_a_hole_counts_in_the_mean": 1, "shift_eV": "the zero", "Ti 2p₃/₂ binding energy from the Fermi level, eV": {"r²SCAN": 455.08, "LAK": 454.96, "PBEsol": 455.53}, "standard_deviation_of_their_initial_state_shifts_in_PBEsol_eV": 0.03}, {"line": "N 1s", "layer": "electrode", "inner_atoms": 13, "of_which_a_hole_counts_in_the_mean": 1, "shift_eV": "the zero", "N 1s binding energy from the Fermi level, eV": {"r²SCAN": 397.28, "LAK": 397.23, "PBEsol": 397.49}, "standard_deviation_of_their_initial_state_shifts_in_PBEsol_eV": 0.04}, {"line": "O 1s", "layer": "amorphous ZrO₂", "inner_atoms": 32, "of_which_a_hole_counts_in_the_mean": 3, "shift_eV": "the zero", "O 1s binding energy from the Fermi level, eV": {"r²SCAN": 530.0, "LAK": 529.97, "PBEsol": 530.13}, "standard_deviation_of_their_initial_state_shifts_in_PBEsol_eV": 0.21, "part of the line that is screening by the other layers, in the continuum model, eV": -0.31}], "the_same_atoms_in_the_clean_stack": [{"atom": "Ti104", "place": "2.2 Å into the electrode from the electrode's outer plane at interface 1", "bonds_angstrom": {"N98": 2.068, "N75": 2.094, "N85": 2.106, "N99": 2.122, "N103": 2.169, "N127": 2.177}, "bader_charge": 1.89, "Ti 2p shift, eV": {"r²SCAN": 0.22, "LAK": 0.24, "PBEsol": 0.17}, "parts_of_PBEsol's_shift_eV": {"initial_state": 0.21, "final_state": -0.04}, "Ti 2p₃/₂ binding energy from the Fermi level, eV": {"r²SCAN": 455.3, "LAK": 455.2, "PBEsol": 455.7}}, {"atom": "N46", "place": "2.2 Å into the electrode from the electrode's outer plane at interface 2", "bonds_angstrom": {"Ti24": 2.069, "Ti76": 2.072, "Ti36": 2.139, "Ti49": 2.146, "Ti48": 2.147, "Ti52": 2.164}, "bader_charge": -1.81, "N 1s shift, eV": {"r²SCAN": -0.19, "LAK": -0.19, "PBEsol": -0.18}, "parts_of_PBEsol's_shift_eV": {"initial_state": -0.18, "final_state": 0.0}, "N 1s binding energy from the Fermi level, eV": {"r²SCAN": 397.09, "LAK": 397.03, "PBEsol": 397.31}}], "with_the_defect": [{"place": "4.3 Å into the electrode from the electrode's outer plane at interface 1", "new_bonds_angstrom": {"Ti52–O299": 2.19, "Ti67–O299": 2.2, "Ti76–O299": 2.21, "Ti77–O299": 2.2, "Ti78–O299": 2.21, "Ti104–O299": 2.19}, "atoms_with_a_hole": [{"atom": "O299", "which": "added", "place": "4.3 Å into the electrode from the electrode's outer plane at interface 1", "bonds_angstrom": {"Ti52": 2.194, "Ti104": 2.195, "Ti67": 2.195, "Ti77": 2.198, "Ti78": 2.205, "Ti76": 2.209}, "bader_charge": -1.47, "O 1s shift, eV": {"r²SCAN": 1.58, "LAK": 1.62, "PBEsol": 1.47}, "parts_of_PBEsol's_shift_eV": {"initial_state": 2.07, "final_state": -0.6}, "O 1s binding energy from the Fermi level, eV": {"r²SCAN": 531.58, "LAK": 531.59, "PBEsol": 531.59}}, {"atom": "Ti104", "which": "bonded to the added O", "place": "2.1 Å into the electrode from the electrode's outer plane at interface 1", "bonds_angstrom": {"N127": 2.032, "N98": 2.061, "N85": 2.105, "N99": 2.114, "N103": 2.164, "O299": 2.195}, "bader_charge": 1.92, "Ti 2p shift, eV": {"r²SCAN": 0.34, "LAK": 0.35, "PBEsol": 0.27}, "parts_of_PBEsol's_shift_eV": {"initial_state": 0.41, "final_state": -0.14}, "Ti 2p₃/₂ binding energy from the Fermi level, eV": {"r²SCAN": 455.42, "LAK": 455.32, "PBEsol": 455.8}, "change_eV": {"r²SCAN": 0.12, "LAK": 0.12, "PBEsol": 0.1}, "parts_of_PBEsol's_change_eV": {"initial_state": 0.2, "final_state": -0.1}}, {"atom": "N46", "which": "3.0 Å from the defect's centre", "place": "2.2 Å into the electrode from the electrode's outer plane at interface 2", "bonds_angstrom": {"Ti76": 2.067, "Ti24": 2.071, "Ti36": 2.124, "Ti49": 2.126, "Ti48": 2.145, "Ti52": 2.155}, "bader_charge": -1.83, "N 1s shift, eV": {"r²SCAN": -0.06, "LAK": -0.06, "PBEsol": -0.06}, "parts_of_PBEsol's_shift_eV": {"initial_state": -0.09, "final_state": 0.03}, "N 1s binding energy from the Fermi level, eV": {"r²SCAN": 397.22, "LAK": 397.17, "PBEsol": 397.43}, "change_eV": {"r²SCAN": 0.13, "LAK": 0.14, "PBEsol": 0.12}, "parts_of_PBEsol's_change_eV": {"initial_state": 0.09, "final_state": 0.03}}], "near_atoms_angstrom": {"O299": [0.0, 0.0, 0.0], "Ti52": [-0.05, 0.01, -2.19], "Ti67": [0.4, -2.16, -0.04], "Ti104": [0.06, 0.01, 2.19], "Ti77": [-0.42, 2.16, 0.0], "Ti78": [-2.16, -0.42, 0.0], "Ti76": [2.17, 0.42, -0.08], "N98": [2.08, 0.41, 2.08], "N103": [-2.06, -0.41, 2.11], "N59": [-2.48, 1.65, -0.07], "N69": [1.65, 2.48, -0.03], "N85": [0.41, -2.07, 2.11], "N63": [-1.66, -2.48, -0.05], "N99": [-0.41, 2.07, 2.12], "N56": [2.49, -1.66, -0.02], "N51": [-2.07, -0.41, -2.14], "N46": [2.07, 0.41, -2.14]}, "PBEsol's initial-state changes of the near atoms' lines, with no hole, eV": {"Ti52 2p": 0.12, "Ti67 2p": 0.01, "Ti104 2p": 0.2, "Ti77 2p": 0.02, "Ti78 2p": 0.02, "Ti76 2p": 0.0, "N98 1s": 0.05, "N103 1s": 0.07, "N59 1s": 0.04, "N69 1s": 0.05, "N85 1s": 0.06, "N63 1s": 0.04, "N99 1s": 0.08, "N56 1s": 0.04, "N51 1s": 0.06, "N46 1s": 0.09}}], "agreement_of_the_functionals_on_the_changes": {"margin": 0.1, "all methods": {"on_each_atom's_sign": {"agree": 1, "disagree": 0, "too_close_to_tell": 1}, "on_each_pair's_order": {"agree": 0, "disagree": 0, "too_close_to_tell": 1}}, "LAK against r²SCAN": {"on_each_atom's_sign": {"agree": 2, "disagree": 0}, "on_each_pair's_order": {"agree": 0, "disagree": 0, "too_close_to_tell": 1}, "mean_difference": 0.005, "mean_absolute_difference_as_percent_of_the_mean_size": 4.0, "mean_absolute_difference_in_changes_between_atoms_as_percent_of_their_mean_size": null}, "PBEsol against r²SCAN": {"on_each_atom's_sign": {"agree": 1, "disagree": 0, "too_close_to_tell": 1}, "on_each_pair's_order": {"agree": 0, "disagree": 0, "too_close_to_tell": 1}, "mean_difference": -0.015, "mean_absolute_difference_as_percent_of_the_mean_size": 12.0, "mean_absolute_difference_in_changes_between_atoms_as_percent_of_their_mean_size": null}}, "median minutes for one hole on 32 CPUs, with each functional starting from the last one's orbitals": {"PBEsol": 10.8, "r²SCAN": 6.9, "LAK": 6.7}, "run_times": ["single points of the ground state in VASP, in PBEsol, then r²SCAN, then LAK, 2 runs (298 atoms): 1,220 to 1,364 s each on 32 vCPUs (AMD EPYC, Intel Xeon).", "single points with a core hole in VASP, in PBEsol, then r²SCAN, then LAK, 10 runs (298 atoms): 994 to 2,250 s each on 32 vCPUs (AMD EPYC, Intel Xeon)."]}